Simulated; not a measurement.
{"film": "amorphous sp²-bonded BN", "guest": "W", "charge": "+2", "method": "Plane-wave PAW DFT in our DFT code, at Γ, in fixed periodic cells with one added atom of the guest. Many starts were proposed by a learned potential, and r²SCAN found every structure here, with a cutoff of 330 eV, coarse grids and a held total spin. Energies are single points at those structures, with a free spin and the program's search for lower electronic states, in r²SCAN, r²SCAN+rVV10 and PBEsol at 570 eV, and in HSE06 and DD-PBE0 at 510 eV. (The cutoffs are smooth, and the program's warnings quote their upper ends, 10% higher.) Another method may prefer another site, spin or path than r²SCAN's. DD-PBE0 is PBE0 with 1/ε∞ of exact exchange, here 0.27. A full shell with a wide gap was tested for a magnetic state only in r²SCAN. There is no spin–orbit coupling, and no thermal or zero-point term. A cell's highest filled and lowest empty Kohn–Sham levels are given where they lie at the guest, shifted for its images, which can put them outside the gap.", "cells": "The film is modelled by 5 periodic cells, with no surface, which were chosen from 12 for a low energy and a wide gap. Each was built from chosen groups, with no dangling bond, by Wooten, Winer and Weaire's bond switching on our own rough springs, at a chosen 2.1 g/cm³, so its chemistry is assumed, and a deposited film has more defects. The learned potential PET-MAD-S 1.6 then relaxed each, with or without a brief anneal, and kept whichever of 20 or more local disturbances lowered it, and r²SCAN+rVV10 relaxed it to zero stress. This record uses 3 of them.", "check_against_measurements": "This film and charge haven't been checked. In the method's main check, which it missed, singly charged ions' barriers in SiO₂ and As₂Se₃ were about a quarter too low. Six looser comparisons were from 56% too low to 31% too high, and four disputed or doubtful measurements were missed by factors of 2 to 9.", "known_errors": "Cells' barriers scatter by a median 21% of their mean. A missed chain leaves a barrier too high, and a missed site too low. Searched twice as hard from another seed, 11 barriers under 2.8 eV moved by a mean of 7% (37% at worst). Higher ones are usually too high: 11 moved by a mean of 12% (39% at worst), mostly downwards. The RPA, at r²SCAN's structures, differed from 113 full shells' barriers by a mean of 4%, and VASP's r²SCAN from 14 barriers by 1%. In cells four times as large, 9 barriers at charge +1 moved by a mean of 1.4%, and 3 other saddles weren't found again. Real films have rarer and deeper traps, and other defects, than a few small cells do.", "film_alone": {"atoms_in_a_cell": {"B": 66, "N": 66}, "density_g_per_cm3": 2.14, "r²SCAN_permittivity_at_Γ_as_a_median_of_three_cells": {"static": 5.74, "optical": 3.69}, "gap_at_Γ_eV": {"r²SCAN": 2.53, "r²SCAN+rVV10": 2.5, "PBEsol": 1.99, "HSE06": 3.39, "DD-PBE0": 4.33}, "flaws_summed_over_these_cells": {"B with 4 bonds": 2}}, "definitions": "A cell's barrier is the highest top on the lowest chain of hops found that takes the guest from its lowest site to a site at least 10 Å away, and counts from the lowest site. The search, in r²SCAN, pulled the guest from the low sites in many directions, ran elastic bands between some of them, converged the saddles that mattered, and relaxed to both sides of each. The other methods were run only at the first site and r²SCAN's one or two highest tops, so they can miss their own highest. It's that atom's own barrier, with no field and no other defect. The charge is the whole cell's, and the barrier has no correction for its images. The film's strain energy is that of its atoms as they stand, with the guest taken away, over the untouched film. Its lasting change compares the last site with the first, each emptied and relaxed. Two of the film's atoms count as bonded up to 0.33 Å over their covalent radii's sum, unless both are Si, Ge, B or P and they share two or more N, O or C neighbours. A bond is listed as broken or made only if their distance also changes by over 0.5 Å, and a metal's contacts with metals, Si or Ge aren't listed.", "this_charge's_mean_energy_over_the_stablest_at_mid-gap_eV": {"HSE06": 0.94}, "methods_spread_percent_of_r²SCAN's": 15, "methods_agree_on_the_cells'_order": true, "rates": {"about": "log₁₀ of the rate a second of such a move, from each method's mean barrier, with an assumed prefactor of 10¹³ a second, no field, and the film and the charge unchanged. An error of 0.2 eV is 1.5 powers of ten at 400 °C.", "100 °C": {"r²SCAN": -35.5, "r²SCAN+rVV10": -35.6, "PBEsol": -28.5, "HSE06": -34.4, "DD-PBE0": -34.9, "r²SCAN's_slowest_and_fastest_cells": [-41.3, -28.0]}, "400 °C": {"r²SCAN": -13.9, "r²SCAN+rVV10": -14.0, "PBEsol": -10.0, "HSE06": -13.3, "DD-PBE0": -13.6, "r²SCAN's_slowest_and_fastest_cells": [-17.1, -9.7]}}, "by_cell": {"cell 1": {"search": "6 paths that a learned potential proposed, 757 pulls (183 of them drawing together atoms of the film that had lost a bond) and 14 bands met 335 sites and 55 converged saddles, in 58,571 force calls, of which the last 14,445 gained little or nothing.", "r²SCAN": {"lowest_site": {"film's_bonds_changed": {"broken": {"B–N": 12}, "made": {"B–N": 16}}, "neighbours_Å": "N 2.06, N 2.18, N 2.19, B 2.23, N 2.30, N 2.38", "guest's_Bader_charge_e": 1.59, "cell's_moment_μB": 2.0, "guest's_Hirshfeld_moment_μB": 1.59, "highest_filled_level": {"over_the_film's_valence_edge_eV": -1.07, "share_on_the_guest": 0.46}, "lowest_empty_level": {"over_the_film's_valence_edge_eV": 0.51, "share_on_the_guest": 0.44}, "film's_strain_energy_eV": -2.18}, "highest_top": {"distance_from_the_lowest_site_Å": 3.4, "film's_bonds_changed_since_then": {"made": {"B–N": 1}}, "neighbours_Å": "N 2.04, B 2.07, N 2.13, N 2.13, N 2.17, B 2.24, N 2.27, N 2.56", "guest's_Bader_charge_e": 1.58, "cell's_moment_μB": 0.0, "guest's_Hirshfeld_moment_μB": 0.07, "highest_filled_level": {"over_the_film's_valence_edge_eV": -0.33, "share_on_the_guest": 0.46}, "lowest_empty_level": {"over_the_film's_valence_edge_eV": 0.58, "share_on_the_guest": 0.39}, "film's_strain_energy_eV": -0.87, "atoms_within_3.6_Å_of_the_guest_xyz": "N 0.78 -0.15 1.88; B -0.32 -1.00 -1.78; N -1.08 0.33 -1.80; N -2.07 0.32 0.43; N 1.28 -0.74 -1.59; B 1.68 0.66 -1.33; N 1.95 1.16 0.04; B 1.89 0.59 1.41; B -1.64 1.88 0.49; B 0.01 -1.26 2.22; B -2.35 -0.06 -1.01; N -0.28 -2.48 0.59; B -2.43 -0.75 1.35; N -0.98 -2.29 -1.78; B -1.82 1.57 -2.01; B -1.20 -2.86 -0.48; N -1.49 -1.16 2.52; N 1.51 1.57 -2.38; N -1.90 2.47 -0.86; N -1.55 2.49 1.83; B 2.52 2.57 0.04"}, "hops": [{"top_eV": 1.59, "neighbours_at_the_top_Å": "N 2.08, B 2.28, N 2.32, N 2.41, N 2.47, N 2.48, N 2.54, N 2.82", "next_site_eV": 1.13, "neighbours_there_Å": "N 2.08, N 2.14, N 2.22, N 2.27, B 2.28", "guest_moves_Å": 1.7, "film's_largest_move_Å": 0.4}, {"top_eV": 3.7, "neighbours_at_the_top_Å": "N 1.94, B 2.04, N 2.05, N 2.10, N 2.16, B 2.26, B 2.95", "next_site_eV": 2.71, "neighbours_there_Å": "B 2.03, N 2.06, N 2.07, N 2.09, N 2.16, B 2.20, N 2.26, B 2.39", "guest_moves_Å": 2.6, "film's_largest_move_Å": 0.8}, {"top_eV": 3.72, "neighbours_at_the_top_Å": "N 2.04, B 2.07, N 2.13, N 2.13, N 2.17, B 2.24, N 2.27, N 2.56", "next_site_eV": 1.14, "neighbours_there_Å": "B 2.05, N 2.11, N 2.23, N 2.23, N 2.27, N 2.29", "guest_moves_Å": 3.1, "film's_largest_move_Å": 0.9, "lesser_sites_passed": 3}, {"top_eV": 3.13, "top_is": "the highest point of a pull or a band, as no saddle converged", "neighbours_at_the_top_Å": "N 2.10, N 2.15, B 2.19, N 2.22, B 2.35, N 2.72", "next_site_eV": 2.76, "neighbours_there_Å": "N 2.11, N 2.18, N 2.20, N 2.21, B 2.33, N 2.36", "guest_moves_Å": 2.7, "film's_largest_move_Å": 0.5, "lesser_sites_passed": 1}, {"top_eV": 3.48, "top_is": "the highest point of a pull or a band, as no saddle converged", "neighbours_at_the_top_Å": "B 2.16, N 2.19, N 2.21, N 2.22, N 2.29, N 2.36, N 2.74", "next_site_eV": 2.32, "neighbours_there_Å": "N 2.06, B 2.14, N 2.21, N 2.21, N 2.22, N 2.31, N 2.77", "guest_moves_Å": 0.8, "film's_largest_move_Å": 0.7}, {"top_eV": 3.64, "neighbours_at_the_top_Å": "N 2.00, B 2.27, N 2.28, B 2.32, N 2.45", "next_site_eV": 1.29, "neighbours_there_Å": "N 1.97, N 2.06, N 2.13, N 2.30, B 2.33, N 2.40", "guest_moves_Å": 3.3, "film's_largest_move_Å": 0.6, "lesser_sites_passed": 1}], "film's_bonds_changed_at_the_end": {"broken": {"B–N": 1}}, "lasting_change_in_the_film_eV": 0.0}}, "cell 2": {"search": "8 paths that a learned potential proposed, 353 pulls (63 of them drawing together atoms of the film that had lost a bond) and 11 bands met 157 sites and 37 converged saddles, in 22,333 force calls, of which the last 7,605 gained little or nothing.", "r²SCAN": {"lowest_site": {"film's_bonds_changed": {"broken": {"B–N": 3}, "made": {"B–N": 4}}, "neighbours_Å": "N 1.90, N 2.12, B 2.20, N 2.36, B 2.85, N 2.87", "guest's_Bader_charge_e": 1.56, "cell's_moment_μB": 2.0, "guest's_Hirshfeld_moment_μB": 1.57, "highest_filled_level": {"over_the_film's_valence_edge_eV": -0.78, "share_on_the_guest": 0.48}, "lowest_empty_level": {"over_the_film's_valence_edge_eV": 0.3, "share_on_the_guest": 0.56}, "film's_strain_energy_eV": 2.42, "atoms_within_3.6_Å_of_the_guest_xyz": "N -1.88 -0.22 0.14; N -0.90 1.21 -1.49; B 0.04 1.96 0.99; N 0.74 -1.73 1.42; B -2.15 0.71 -0.99; N 1.25 2.51 0.37; B 1.98 1.91 -0.74; N 2.73 0.70 -0.50; B -2.51 -0.29 1.51; B 0.01 -1.36 2.63; B 2.60 -0.19 -1.67; N -1.46 -1.19 2.63; N -0.68 -2.48 -2.10; B 2.19 -1.86 1.66; B -1.01 2.61 -1.86; N -0.87 2.85 1.69; N -2.29 0.98 2.35; B 0.23 -3.24 -1.22; B -1.47 0.28 3.20; N 2.82 -1.58 -1.58"}, "highest_top": {"distance_from_the_lowest_site_Å": 8.3, "film's_bonds_changed_since_then": {"broken": {"B–N": 2}, "made": {"B–N": 3}}, "neighbours_Å": "N 2.08, N 2.16, B 2.28, B 2.28, N 2.31, B 2.35, N 2.81", "guest's_Bader_charge_e": 1.37, "cell's_moment_μB": 2.0, "guest's_Hirshfeld_moment_μB": 1.62, "highest_filled_level": {"over_the_film's_valence_edge_eV": -0.65, "share_on_the_guest": 0.54}, "lowest_empty_level": {"over_the_film's_valence_edge_eV": 0.42, "share_on_the_guest": 0.48}, "film's_strain_energy_eV": -0.82, "atoms_within_3.6_Å_of_the_guest_xyz": "N -0.06 -0.73 -1.95; N -0.49 -0.79 1.95; B -1.39 -1.21 -1.34; B -1.26 0.47 1.84; N -0.30 1.60 1.64; B 0.57 0.69 -2.17; N -2.45 -0.15 -0.89; N 1.95 0.82 -1.55; B 1.19 1.63 1.83; N 1.80 0.32 2.13; B -0.92 -2.17 1.67; B 0.67 -0.39 2.83; N -0.13 -3.00 0.79; N -2.65 0.55 1.62; B -0.94 2.86 1.20; N -0.20 1.54 -2.88; B -3.22 -0.32 0.51; N -1.46 -2.71 -1.40; B 0.69 -1.34 -3.09; B 2.67 1.97 -1.01; B -0.74 -3.47 -0.45"}, "hops": [{"top_eV": 1.39, "neighbours_at_the_top_Å": "N 2.06, N 2.15, B 2.17, N 2.36, N 2.69", "next_site_eV": 0.26, "neighbours_there_Å": "N 1.99, N 2.18, B 2.23, N 2.25, N 2.34, N 2.36", "guest_moves_Å": 1.8, "film's_largest_move_Å": 0.8, "lesser_sites_passed": 1}, {"top_eV": 2.96, "neighbours_at_the_top_Å": "N 2.10, N 2.22, B 2.22, N 2.23, B 2.31", "next_site_eV": 1.67, "neighbours_there_Å": "N 2.17, N 2.22, B 2.25, N 2.26, N 2.30, N 2.57, B 2.70, N 2.83", "guest_moves_Å": 5.2, "film's_largest_move_Å": 1.5, "lesser_sites_passed": 8}, {"top_eV": 2.52, "neighbours_at_the_top_Å": "N 2.15, N 2.29, N 2.42, N 2.53, N 2.86", "next_site_eV": 1.6, "neighbours_there_Å": "N 2.11, N 2.23, N 2.31, B 2.46, N 2.48, N 2.53, N 2.53", "guest_moves_Å": 1.8, "film's_largest_move_Å": 0.5}, {"top_eV": 2.12, "neighbours_at_the_top_Å": "N 2.13, N 2.15, N 2.28, B 2.29, N 2.69", "next_site_eV": 1.19, "neighbours_there_Å": "N 2.07, N 2.15, B 2.22, N 2.32, N 2.36, B 2.39, B 2.50", "guest_moves_Å": 1.7, "film's_largest_move_Å": 0.9, "lesser_sites_passed": 1}, {"neighbours_at_the_top_Å": "N 2.08, N 2.16, B 2.28, B 2.28, N 2.31, B 2.35, N 2.81", "next_site_eV": 1.31, "neighbours_there_Å": "N 2.13, N 2.19, N 2.27, N 2.35, N 2.55", "guest_moves_Å": 3.2, "film's_largest_move_Å": 0.3, "lesser_sites_passed": 1}, {"top_eV": 2.63, "neighbours_at_the_top_Å": "N 2.12, N 2.14, N 2.15, N 2.24, B 2.39", "next_site_eV": 2.41, "neighbours_there_Å": "N 2.09, N 2.12, N 2.13, B 2.15, N 2.17", "guest_moves_Å": 1.5, "film's_largest_move_Å": 0.2}], "film's_bonds_changed_at_the_end": {"broken": {"B–N": 2}, "made": {"B–N": 3}}}}, "cell 3": {"search": "8 paths that a learned potential proposed, 534 pulls (161 of them drawing together atoms of the film that had lost a bond) and 12 bands met 248 sites and 50 converged saddles, in 31,745 force calls, of which the last 7,933 gained little or nothing.", "r²SCAN": {"lowest_site": {"film's_bonds_changed": {"broken": {"B–N": 5}, "made": {"B–N": 4}}, "neighbours_Å": "N 2.00, N 2.06, B 2.14, N 2.17, N 2.57, B 2.89", "guest's_Bader_charge_e": 1.57, "cell's_moment_μB": 2.0, "guest's_Hirshfeld_moment_μB": 1.56, "highest_filled_level": {"over_the_film's_valence_edge_eV": -0.33, "share_on_the_guest": 0.62}, "lowest_empty_level": {"over_the_film's_valence_edge_eV": 0.75, "share_on_the_guest": 0.41}, "film's_strain_energy_eV": 1.09, "atoms_within_3.6_Å_of_the_guest_xyz": "N 0.29 1.37 1.42; N 1.94 0.08 -0.70; B 1.85 -1.06 0.14; N -1.39 -1.61 0.42; N -0.34 -1.76 -1.85; B -0.78 -2.47 -0.67; B 2.34 1.35 -0.15; B -1.76 1.88 -1.30; B 1.63 1.28 2.10; N -0.52 2.49 -1.60; B -1.31 -2.06 1.90; N -0.18 -1.74 2.77; N 2.76 1.29 1.26; B -0.26 2.61 2.00; B -2.91 -1.63 0.03; N -2.34 0.87 -2.23; N 2.60 -2.02 0.86; N 2.08 2.60 -0.75; B 0.81 -2.17 -2.73"}, "highest_top": {"distance_from_the_lowest_site_Å": 9.6, "film's_bonds_changed_since_then": {"broken": {"B–N": 4}, "made": {"B–N": 6}}, "neighbours_Å": "N 2.04, N 2.08, N 2.13, B 2.17, B 2.20, N 2.25, N 2.38, N 2.38", "guest's_Bader_charge_e": 1.58, "cell's_moment_μB": 0.0, "guest's_Hirshfeld_moment_μB": 0.03, "highest_filled_level": {"over_the_film's_valence_edge_eV": -0.56, "share_on_the_guest": 0.4}, "lowest_empty_level": {"over_the_film's_valence_edge_eV": 0.61, "share_on_the_guest": 0.42}, "film's_strain_energy_eV": 2.27, "atoms_within_3.6_Å_of_the_guest_xyz": "N -1.55 0.52 1.22; N -1.77 -0.96 -0.52; N 0.66 1.66 1.16; B -0.27 0.73 2.02; B 1.60 -0.90 -1.21; N 2.22 -0.33 0.02; N 1.10 0.10 -2.11; N 0.75 -2.06 -0.93; B -2.27 -0.68 0.77; B -0.40 -2.23 -1.78; B 2.37 -1.30 1.16; B 0.01 2.87 0.77; B 2.89 0.97 -0.13; B 0.03 -0.17 -3.09; B -2.09 1.85 1.46; N -1.41 2.91 0.68; B 1.94 2.07 1.79; N -0.58 -1.46 -2.99; B -2.48 -1.94 -1.27; B 2.26 0.90 -2.54; B 1.76 -3.06 -0.44; N -0.45 1.23 3.35"}, "hops": [{"top_eV": 2.86, "top_is": "the highest point of a pull or a band, as no saddle converged", "neighbours_at_the_top_Å": "N 2.02, N 2.09, B 2.17, N 2.23, N 2.28, B 2.84", "next_site_eV": 0.87, "neighbours_there_Å": "N 1.99, N 2.06, B 2.14, N 2.17, N 2.60, B 2.84", "guest_moves_Å": 0.0, "film's_largest_move_Å": 0.5}, {"top_eV": 3.3, "top_is": "the highest point of a pull or a band, as no saddle converged", "neighbours_at_the_top_Å": "N 1.96, N 2.02, N 2.04, B 2.56", "next_site_eV": 0.85, "neighbours_there_Å": "N 1.92, B 2.17, N 2.20, N 2.25, N 2.25, N 2.40", "guest_moves_Å": 1.2, "film's_largest_move_Å": 1.1, "lesser_sites_passed": 3}, {"top_eV": 3.22, "neighbours_at_the_top_Å": "N 1.92, B 2.27, N 2.29", "next_site_eV": 1.6, "neighbours_there_Å": "N 2.06, N 2.13, N 2.18, N 2.21, N 2.24, B 2.29, B 2.33", "guest_moves_Å": 4.1, "film's_largest_move_Å": 0.6, "lesser_sites_passed": 4}, {"top_eV": 2.8, "neighbours_at_the_top_Å": "N 2.12, N 2.13, N 2.16, B 2.22, N 2.23, B 2.30, N 2.46, N 2.67", "next_site_eV": 1.06, "neighbours_there_Å": "N 1.97, N 2.18, N 2.22, N 2.41, B 2.44, N 2.76", "guest_moves_Å": 0.5, "film's_largest_move_Å": 1.5, "lesser_sites_passed": 4}, {"top_eV": 4.01, "top_is": "the highest point of a pull or a band, as no saddle converged", "neighbours_at_the_top_Å": "N 2.06, N 2.12, N 2.21, B 2.23, N 2.35", "next_site_eV": 2.06, "neighbours_there_Å": "N 2.09, N 2.09, B 2.11, N 2.16, N 2.22, B 2.30, B 2.30, N 2.40", "guest_moves_Å": 5.9, "film's_largest_move_Å": 0.4, "lesser_sites_passed": 8}, {"neighbours_at_the_top_Å": "N 2.04, N 2.08, N 2.13, B 2.17, B 2.20, N 2.25, N 2.38, N 2.38", "next_site_eV": 3.2, "neighbours_there_Å": "N 2.01, B 2.07, N 2.11, N 2.15, N 2.21, B 2.25, N 2.27, N 2.39", "guest_moves_Å": 2.8, "film's_largest_move_Å": 0.8, "lesser_sites_passed": 2}], "film's_bonds_changed_at_the_end": {"broken": {"B–N": 3}, "made": {"B–N": 6}}, "lasting_change_in_the_film_eV": -0.61}}}, "doubts": ["Some of these results are doubtful; see the notes after them."], "notes_on_the_results": {"doubts": ["At the highest top in cell 1, the state in r²SCAN, r²SCAN+rVV10 and PBEsol has a moment of about 0 μB, but the structure was found with 2.", "In cell 1 the guest leaves the film damaged, so a lower way probably exists, which may be a collective one.", "At the highest top in cell 3, the state in r²SCAN, r²SCAN+rVV10, PBEsol, HSE06 and DD-PBE0 has a moment of about 0 μB, but the structure was found with 2.", "At the highest top in cell 3, the program questions the state or energy in PBEsol (changed_orbitals)."]}, "run_times": ["further relaxations at one charge, in r²SCAN at the searches' cutoff, in our DFT code, 3 runs (133 atoms): 131 to 139 s each on one H100.", "a stretch of the search for hops, in r²SCAN at the searches' cutoff, in our DFT code, 9 runs (133 atoms): 136 to 4,235 s each on one H100.", "searches for saddles and their ends with a learned potential, and not DFT, 6 runs (133 atoms): 693 to 908 s each on one shared H100.", "saddles from proposed paths, in r²SCAN at the searches' cutoff, in our DFT code, 3 runs (133 atoms): 390 to 698 s each on one H100.", "single points in r²SCAN, with the search for lower states, in our DFT code, 12 runs (132 to 133 atoms): 74 to 907 s each on 8 vCPUs (AMD EPYC 9755).", "single points in r²SCAN, then r²SCAN+rVV10, then PBEsol, with the search for lower states, in our DFT code, 9 runs (133 atoms): 178 to 517 s each on 8 vCPUs (AMD EPYC 9755).", "single points in HSE06, then DD-PBE0, with the search for lower states, in our DFT code, 9 runs (133 atoms): 26 to 52 s each on one H100.", "relaxations of the film with the guest taken out, in r²SCAN at the searches' cutoff, in our DFT code, 3 runs (132 atoms): 251 to 744 s each on 4 vCPUs (AMD EPYC 9755)."]}